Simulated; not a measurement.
{"title": "Selective deposition: the packing of a layer of SiMe₂(NMe₂)₂ [bis(dimethylamino)dimethylsilane] on bare Cu(111)", "series": [{"series": "Selective deposition: a layer of SiMe₂(NMe₂)₂ [bis(dimethylamino)dimethylsilane] on each surface", "what_changes": "the surface"}, {"series": "Selective deposition: a layer of each inhibitor on bare Cu(111)", "what_changes": "the inhibitor"}], "layer": "a layer of SiC₆H₁₇N₂ from SiMe₂(NMe₂)₂, held by C–Cu bonds", "equation": "SiMe₂(NMe₂)₂ → SiC₆H₁₇N₂* + ½ H₂", "notation": "A star marks what is bound to the surface.", "method": {"slab": "The slab was cut from the bulk crystal, with 4 atomic layers. The lowest 2 are held at the bulk's places. Its pattern was then repeated in a wider cell. For this record DFT relaxed all but the 54 held atoms of the slab's 108 (Cu₁₀₈), in a periodic cell of 13.08 by 13.08 Å at 120° (1.48 nm²) that is 25 Å high.", "dft": "Plane-wave PAW DFT, with a cutoff of 510 eV (around which the plane waves fade out), a 2×2 mesh of k-points shifted from Γ by 0.5 and 0.5 of a step, Gaussian smearing of 0.2 eV and a dipole correction. Each gas is one molecule in a box, at the same cutoff. Structures were converged on r²SCAN+rVV10's own forces, nearly always to 0.04 eV/Å, and to 0.1 unless a doubt says otherwise, by our optimiser, in which a learned potential only chooses the next point. Each energy is then a single point with a search for lower electronic states, magnetic ones included. The values in optB88-vdW, rev-vdW-DF2 and RPBE are such single points on r²SCAN+rVV10's structures, and not those methods' own minima or saddles. RPBE has no dispersion term, so can put a state that dispersion binds, as it does a large adsorbed molecule, far too high.", "form": "Its form is the product of a first reaction on the clean face: scission of one of its C–H bonds. Our rule on r²SCAN+rVV10's rates picked it as the likeliest to last, of the forms that were calculated. The hydrogen that it leaves on the face is taken to go as H₂, with no barrier calculated. The fragment may well go on to lose more, which this layer leaves out.", "search": "Molecules were added one at a time, from 405 starts in all, which the potential PET-MAD (PET-MAD-S 1.6, learned from r²SCAN without spin), with D3(BJ) added, relaxed and ranked. The molecules could change their sites, and evenly spaced starts were tried too. The best were also annealed from 450 K with a second learned potential. At each listed coverage DFT took a few steps from the best few of each search, and relaxed the lowest. A lower packing may exist."}, "known_errors": ["This method's transition states missed our check against measurements: r²SCAN+rVV10 put 18 of 19, mostly of small molecules on silicon and metals, lower against the gas than experiments do, and was off by 0.38 eV on average (76% of their mean size, or 3.7 decades in a rate at 250 °C), and rev-vdW-DF2 by 0.30 eV (59%). A second check judged r²SCAN+rVV10's mean errors by pass marks that we fixed beforehand. Its measurements are mostly of small molecules, and its desorptions mostly of weakly bound ones, near 200 K. The 55 free-energy barriers to desorption from metals were 22% off, mostly too high, which passes, but is no better than guessing one value for all (rev-vdW-DF2 was 30% off, mostly too low, and misses). Without Au and Ag r²SCAN+rVV10's error is 32%, which would miss. The 31 on bare oxides and graphite were 18% off, which passes (rev-vdW-DF2 was 29% off, and misses). The 20 prefactors of desorption were 1.5 decades off, mostly too high, which only just passes, but is no better than guessing one value for all. The 16 free-energy barriers to a first reaction on metals were 26% off, mostly too low, which misses (rev-vdW-DF2 was 26% off, mostly too low, and misses). The 14 free-energy barriers to a layer's decomposition on metals were 51% off, mostly too high, which misses, and is no better than guessing one value for all (rev-vdW-DF2 was 50% off, and misses). The worst was four times too high, in a perfect layer that left its fragments no free site, and 3 more layers gave no value. The 10 chances that a precursor reacts at a collision were 4.2 decades off, too high in 8, which misses, and is no better than guessing one value for all (rev-vdW-DF2 was 4.0 decades off, too high in 8, and misses). About half of those references are our estimates from the dose that saturates a face, whereas the calculation is for its best site. The 12 chances that H₂ or CH₄ reacts at a collision with a metal were 1.6 decades off, too high in 12, which passes (rev-vdW-DF2 was 1.0 decades off, too high in 10, and passes). The 43 full layers' densities were 27% off, which misses. On metals the outcome was right for 42 of 43 molecules that react on heating, and 18 of 27 that leave whole, which misses. Another 5 of its slowest cases hadn't ended. No rate was checked for a precursor of Mo, Ru or Hf, on a native oxide, or for any precursor on a layer.", "Of 30 random early layers that were searched again, twice as hard and from another seed, 28 (nine on conductors) were compared in r²SCAN+rVV10, as the other two had since been given another form. The full layer's count changed in 10 (36%), by one molecule in seven and by two in three, so its density is rough. At the same coverage the mean energy of adding moved by 0.05 eV on average (4% of its mean size), either way. The first molecule's moved by over 0.1 eV in five, and by 0.69 eV (32%) at most.", "Every molecule takes one form, that of the first on the clean face, and counts only if it lies about as close to the face as that. Later reactions, such as further bonds to the face or cross-links, are left out, as are the barriers to adding each molecule. The cell holds a whole number of molecules, so the density comes in steps of 0.67 per nm². A real layer has disorder and gaps that so small a cell can't show.", "Energies are electronic ones, extrapolated to no smearing, with no zero-point, thermal or entropy terms and no spin–orbit coupling. They hold for this slab and coverage, and the slab's size wasn't varied for this case.", "These are calculated steps on ideal slabs, and no forecast of whether or where a film grows, even where the methods agree. A rule that we built on such steps called 22 of 50 published cases of selective deposition rightly (44%), where always saying “no selectivity” gets 25."], "coverages": {"about": "An energy of adding is the equation's, for each molecule that was added since the row before, and is negative where that is favourable. Heights are those of each molecule's top atom above the clean face's four highest heavy atoms. The hidden share and the widest opening (a circle's diameter) are of the molecules' van der Waals spheres, seen from straight above. The spacing is the mean distance to the nearest molecule's foot. Charges are Bader's, for each molecule's largest fragment. All but the energies are r²SCAN+rVV10's.", "in_order": [{"molecules": 0, "per_nm2": 0.0, "dipole_e_Å": 0.01, "work_function_eV": 4.94}, {"molecules": 1, "per_nm2": 0.7, "energy_of_adding_eV": {"r²SCAN+rVV10": -0.42, "rev-vdW-DF2": 0.03, "optB88-vdW": -0.05, "RPBE": 2.12}, "bonds_to_the_face": {"C–Cu": {"for_each_molecule": 2.0, "mean_Å": 2.19}, "N–Cu": {"for_each_molecule": 2.0, "mean_Å": 2.21}}, "heights_Å": [5.5], "spacing_Å": 13.1, "hidden_share": 0.35, "widest_opening_Å": 6.8, "charge_e": -0.24, "dipole_e_Å": 1.11, "work_function_eV": 3.6}, {"molecules": 2, "per_nm2": 1.3, "bonds_to_the_face": {"C–Cu": {"for_each_molecule": 1.5, "mean_Å": 2.16}, "N–Cu": {"for_each_molecule": 0.5, "mean_Å": 2.13}}, "heights_Å": [5.5, 6.4], "spacing_Å": 5.8, "hidden_share": 0.67, "widest_opening_Å": 5.3, "charge_e": -0.17, "dipole_e_Å": 1.42, "work_function_eV": 3.22}, {"molecules": 3, "per_nm2": 2.0, "is": "the full layer", "bonds_to_the_face": {"C–Cu": {"for_each_molecule": 1.7, "mean_Å": 2.16}, "N–Cu": {"for_each_molecule": 0.7, "mean_Å": 2.19}}, "heights_Å": [5.6, 5.8, 6.8], "spacing_Å": 4.7, "hidden_share": 0.95, "widest_opening_Å": 1.1, "charge_e": -0.29, "dipole_e_Å": 1.65, "work_function_eV": 2.94}, {"molecules": 4, "per_nm2": 2.7, "is": "one more than the full layer", "bonds_to_the_face": {"C–Cu": {"for_each_molecule": 1.0, "mean_Å": 2.09}}, "heights_Å": [7.0, 7.1, 7.5, 7.7], "spacing_Å": 5.0, "hidden_share": 0.99, "widest_opening_Å": 0.3, "charge_e": -0.09, "dipole_e_Å": 1.51, "work_function_eV": 3.1}]}, "full_layer": {"criterion": "By our own criterion the layer is full once further molecules would each gain over 0.5 eV less than the first, on average. That is the least limit that we use.", "molecules": 3, "per_nm2": 2.0, "count_by_each_method_among_the_listed_coverages": {"r²SCAN+rVV10": 3, "rev-vdW-DF2": 4, "optB88-vdW": 4, "RPBE": 4}}, "values": [{"quantity": "the energy of adding the first molecule", "eV": {"r²SCAN+rVV10": -0.42, "rev-vdW-DF2": 0.03, "optB88-vdW": -0.05, "RPBE": 2.12}, "agreement": "The slab's 3 methods with dispersion lie on both sides of zero, and span 0.45 eV, or 107% of r²SCAN+rVV10's value. RPBE, without dispersion, has the opposite sign to r²SCAN+rVV10."}, {"quantity": "the mean energy of adding a molecule, up to the full layer", "eV": {"r²SCAN+rVV10": -0.14, "rev-vdW-DF2": 0.18, "optB88-vdW": 0.0, "RPBE": 2.24}, "agreement": "The slab's 3 methods with dispersion disagree on the sign, and span 0.32 eV, or 229% of r²SCAN+rVV10's value. RPBE, without dispersion, has the opposite sign to r²SCAN+rVV10."}], "notes": ["On a 3×3 mesh of k-points, r²SCAN+rVV10 moves the first molecule's energy by -0.02 eV (5%).", "On a 3×3 mesh of k-points, r²SCAN+rVV10 moves the full layer's mean energy by -0.02 eV (15%)."], "structure": {"about": "The full layer as r²SCAN+rVV10 relaxed it, in Å, without the hydrogens on carbon. The vacuum lies along +z.", "cell_in_the_plane": [[13.08, 0.0], [-6.54, 11.33]], "molecules": ["Si 11.94 -1.05 15.44; C 10.92 -1.05 17.01; C 13.70 -0.59 15.81; C 9.84 0.02 13.94; N 11.26 0.17 14.35; C 11.51 1.52 14.88; C 10.70 -3.45 15.07; N 11.88 -2.65 14.71; C 13.08 -3.45 15.01", "Si -0.37 6.86 15.64; C 0.59 8.44 15.89; C -0.48 5.89 17.25; C -0.20 4.65 13.96; N 0.52 5.83 14.48; C 1.79 5.42 15.07; C -2.43 8.63 15.20; N -1.97 7.25 15.11; C -3.07 6.34 15.42", "Si 5.45 2.84 16.47; C 5.19 4.60 15.96; C 6.30 2.76 18.14; C 7.36 2.78 14.44; N 6.43 2.07 15.25; C 6.61 0.65 15.35; C 3.56 1.08 17.63; N 3.95 2.01 16.60; C 3.14 1.89 15.40"], "atoms_of_the_face_that_they_are_bonded_to": "Cu -1.46 5.00 12.15; Cu 0.68 3.78 12.22; Cu 7.23 2.51 12.39; Cu 9.42 1.18 12.18; Cu 2.88 10.08 12.18; Cu 11.71 -0.01 12.26; Cu 0.73 6.34 12.32"}, "notes_on_the_results": {"doubts": ["By r²SCAN+rVV10 this form wouldn't be taken up in 100 s at 100 Pa and then stay for a second, between 100 and 300 °C, so the layer may not form.", "At 200 °C, with the inhibitor at 100 Pa and what it gives off at 0.1 Pa, this layer's free energy is about 1.4 eV a cell above that of the clean face, by r²SCAN+rVV10 and a lone molecule's thermal terms. So it would fill only with more of the inhibitor, or less of that gas."]}, "run_times": ["search for a layer's packing with the learned potential PET-MAD and D3(BJ), 5 runs (134 to 238 atoms): 527 to 1,841 s each on 32 vCPUs (AMD EPYC).", "r²SCAN+rVV10 relaxation, with the learned potential PET-MAD choosing the steps, 3 runs (108 to 160 atoms): 65 to 329 s each on 16 vCPUs (AMD EPYC).", "r²SCAN+rVV10 single point, with a search for lower electronic states, 7 runs (108 to 212 atoms): 774 to 1,190 s each on 16 vCPUs (AMD EPYC).", "anneals by molecular dynamics, and relaxations with a learned potential, and not DFT, 4 runs (134 to 212 atoms): 155 to 177 s each on one shared H100.", "r²SCAN+rVV10 start of a relaxation, with the learned potential PET-MAD choosing the steps, 20 runs (134 to 212 atoms): 102 to 672 s each on 16 vCPUs (AMD EPYC, Intel Xeon).", "r²SCAN+rVV10 relaxation of a molecule in the DFT code, with the learned potential PET-MAD choosing the steps, 2 runs (2 to 27 atoms): 13 to 38 s each on 8 vCPUs (AMD EPYC).", "r²SCAN+rVV10 single point of a molecule in the DFT code, with a search for lower electronic states, 2 runs (2 to 27 atoms): 14 to 45 s each on 8 vCPUs (AMD EPYC).", "search for a layer's weakest molecule with the learned potential PET-MAD and D3(BJ) (186 atoms): 51 s on 16 vCPUs (AMD EPYC).", "rev-vdW-DF2 single point, with a search for lower electronic states, 6 runs (108 to 212 atoms): 336 to 748 s each on 16 vCPUs (AMD EPYC).", "optB88-vdW single point, with a search for lower electronic states, 6 runs (108 to 212 atoms): 463 to 844 s each on 16 vCPUs (AMD EPYC).", "RPBE single point, with a search for lower electronic states, 6 runs (108 to 212 atoms): 483 to 791 s each on 16 vCPUs (AMD EPYC).", "rev-vdW-DF2 single point of a molecule in the DFT code, with a search for lower electronic states, 2 runs (2 to 27 atoms): 14 to 41 s each on 8 vCPUs (AMD EPYC).", "optB88-vdW single point of a molecule in the DFT code, with a search for lower electronic states, 2 runs (2 to 27 atoms): 14 to 44 s each on 8 vCPUs (AMD EPYC).", "RPBE single point of a molecule in the DFT code, with a search for lower electronic states, 2 runs (2 to 27 atoms): 7 to 24 s each on 8 vCPUs (AMD EPYC).", "r²SCAN+rVV10 single point, with a search for lower electronic states, 3 runs (108 to 186 atoms): 589 to 944 s each on 32 vCPUs (AMD EPYC, Intel Xeon)."]}